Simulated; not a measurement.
{"formula": "CaSn2I6", "space_group": "R-3m", "property": "refractive index and optical absorption", "method": {"name": "r²SCAN+rVV10 by independent particles, moved to HSE06's gap, without excitons, local fields, phonons or spin–orbit coupling", "program": "dft", "known_error": "In our tests on 54 crystals with direct gaps over 1.2 eV, it missed the refractive index measured below the gap by 3% on average, while Abbe numbers were about a quarter too high, and absorption near the edge was often only half the measured."}, "notes": ["Local fields would lower the index and the absorption most for light polarised perpendicular to its layers. In our tests on four layered semiconductors, that index less the one within the layers was 0.2 to 0.6 too high, so a large birefringence may be half the real one, and a small one many times too small or of the wrong sign. If p, d or f levels of I form a band edge, spin–orbit coupling mixes them, which can brighten a weak or forbidden transition, though not one that parity forbids, and can shrink the spread between polarisations.", "The onsets share the error of HSE06's gap. In our tests on 31 oxides and halides of Zn, Cd, Ga, In, Ge, Sn or Sb, HSE06's gap was nearly always narrower than the measured one, by 0.55 eV on average.", "If this is a halide perovskite, its gap with the coupling is far too narrow: in our tests by 0.5 eV with germanium, and in static cubic cells by 1.1 to 2.1 with tin and 1.5 with lead.", "The remaining notes are on the crystal's structure and ground state.", "The gap of a halide in r²SCAN+rVV10 is typically 25 to 35% too narrow, by our tests.", "With spin–orbit coupling a gap in r²SCAN+rVV10 is usually too narrow, so it needn't be nearer the real one than the gap without."], "caution": "Some of these results are doubtful; see the notes after them.", "structure": {"cell": {"a": 4.473, "c": 63.27}, "sites": [["Ca", "3a", 0, 0, 0], ["Sn", "6c", 0, 0, 0.4444], ["I", "6c", 0, 0, 0.0817], ["I", "6c", 0, 0, 0.1928], ["I", "6c", 0, 0, 0.3054]], "relaxed_in": "r²SCAN+rVV10", "starting_structure": "a calculated one, made by putting other elements into a structure from the Materials Project or the Crystallography Open Database and relaxing it with the learned potential PET-OMat"}, "values": {"refractive_index_at_long_wavelengths": 2.42, "electronic_permittivity": 5.84, "refractive_index_at_589_nm": 2.64, "refractive_index_at_589_nm_by_polarisation": {"across c": 2.67, "along c": 2.58}, "birefringence_at_long_wavelengths": 0.056, "birefringence_at_589_nm": 0.089, "abbe_number": null, "onset_of_direct_absorption_at_1_per_μm_eV": 2.74, "onset_above_band_gap_eV": 0.21, "onset_of_direct_absorption_at_10_per_μm_eV": 3.28, "direct_absorption_at_589_nm_per_μm": 0, "efficiency_of_an_ideal_solar_cell_0.5_μm_thick_by_direct_absorption_percent": 8.6}, "ground_state": {"method": "r²SCAN+rVV10", "program": "dft", "energy_above_hull_meV_per_atom": 1, "magnetic_order": "none"}, "notes_on_the_results": {"notes": ["Every transition is moved up by 0.36 eV, which makes the least direct gap 2.54 eV, as in HSE06. That is also its band gap.", "The transition across r²SCAN+rVV10's least direct gap, at Γ, is weak: its Kane energy 2|p|²/m is 0.70 eV, as a mean over polarisations (0.00 across c and 2.1 along c). The first transition at that point whose mean Kane energy is 1 eV or more lies 0.76 eV higher.", "Some polarisation reaches 1 per μm at 2.57 eV, and at 2.87 eV all of them do, a spread of 0.30 eV. By axis, it is first reached at 2.87 eV across c and 2.57 eV along c.", "Up to 10 eV, the mean ε₂, smoothed by 0.1 eV, has peaks of 10 at 4.5 eV, 11 at 5.1 eV and 4.8 at 8.1 eV.", "The mean index rises by 0.2378 from 656 to 486 nm, for an Abbe number of 6.9, which doesn't count, since the crystal absorbs at or near those wavelengths.", "Sunlight (AM1.5G) offers 5.8 mA/cm² above the band gap of 2.54 eV, of which a film 500 nm thick on a mirror, with no reflection at its front, absorbs 4.2. With only the radiative loss of a perfect absorber with that gap, a film's efficiency would be 8.6%.", "Spin–orbit coupling, which is left out, narrows the least direct gap by 0.22 eV, and may move the onsets by as much."]}, "run_times": {"this_property": ["HSE06 single point with band energies (9 atoms, 25 k-points, bands at 3 k-points): 30 s on 16 vCPUs (Intel Xeon).", "r²SCAN+rVV10 single point with independent-particle optics (9 atoms, 49 k-points, 137 bands, k·p interpolation between the k-points): 85 s on 4 vCPUs (Intel Xeon).", "r²SCAN+rVV10 single point with independent-particle optics (9 atoms, 49 k-points, 1 k-point for the optics, 26 empty bands): 46 s on 4 vCPUs (Intel Xeon).", "Together these used 17 vCPU-minutes."]}}